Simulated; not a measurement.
{"material": "amorphous Si₀.₈In₀.₂O₁.₁₆N₀.₅ on GaN", "family": "amorphous insulators on GaN and silicon carbide", "design": {"channel": "GaN", "host": "Si", "guest": "In", "share": 0.2, "nitrogen": 0.3}, "what": "one cell of amorphous Si₀.₈In₀.₂O₁.₁₆N₀.₅", "formula": "In9N23O53Si37", "method": "Quenched from the melt with the learned potential PET-MAD, which also gave the vibrations, and relaxed with its cell in r²SCAN (our DFT code). The gap with vibrations is from one snapshot, so its difference from the gap at rest is noisy. A gap is at Γ. It passes over one filled level for every 20 anions, and up to as many empty ones that are spread over fewer than ten atoms. The optical permittivity is from r²SCAN in VASP.", "check_against_measurements": {"summary": "Barriers for holes were compared with 18 photoemission values from three groups, mostly of simple oxides on GaN. A change of insulator within one group's values was 0.63 eV off, against 1.03 eV for predicting no change, but among the metal oxides alone it was hardly better than predicting no change. Barriers for electrons failed the same check (1.6 eV off, no better than no change), and oxynitrides, the interface's own dipole and the other properties are unchecked.", "properties": {"barrier for holes": {"bar": "missed, with an error in a change of 0.63 eV, where 0.5 was allowed and predicting no change gives 1.03", "least_change_taken_as_resolved": "0.65 eV"}}, "failed": {"barrier for electrons": "an error in a change of 1.63 eV, against a bar of 0.50 and 1.60 for predicting no change"}}, "known_limit": "Against 12 measured cases on GaN and SiC, ten of this method's conduction edges were within about 0.8 eV, as often high as low. MgO's was about 3 eV too low, and that of an oxide of Al and Ti 1.5 eV too high. So a change in the barrier for electrons between insulators was no better than predicting none.", "caveats": ["By our own rule, a cell is partly crystallised if its cations' strongest Bragg peak is over half a perfect crystal's. Glassy ones have 0.15 to 0.4 of it, and some lie between.", "The hybrid's gaps of these glasses can miss those of real films by about 2 eV either way. Silica's is 9.9 eV against a measured 8.9 (Afanas'ev and Stesmans, 2000), and MgO's barriers on GaN are 2.3 eV for holes and 0.1 for electrons, against a measured 1.2 and 2.8 (Supardan and colleagues, 2019)."], "quench_ps": 13.8, "partly_crystallised": false, "density_g_cm3": 3.223, "optical_permittivity_zz": 2.892, "gap_ev": {"r2scan": 2.728, "hse06": 3.722, "dielectric_dependent_pbe0": 5.309, "dielectric_dependent_pbe0_with_vibrations": 5.315}, "cations": {"In": {"anions_around": 3.667, "median_bond_angstrom": 2.132}, "Si": {"anions_around": 4.0, "median_bond_angstrom": 1.647}}, "largest_force_left_ev_angstrom": 0.024, "structure_from_learned_potential": {"lattice_angstrom": [[11.849, 0.0, 0.0], [0.0, 11.849, 0.0], [0.0, 0.0, 11.849]], "sites_fractional": [["O", 0.7494, 0.3427, 0.7333], ["O", 0.5378, 0.0762, 0.3636], ["N", 0.5763, 0.1244, 0.0075], ["O", 0.0204, 0.5032, 0.9225], ["N", 0.9367, 0.7066, 0.8517], ["O", 0.6096, 0.426, 0.0048], ["N", 0.1676, 0.1741, 0.7605], ["Si", 0.973, 0.8406, 0.2709], ["N", 0.6155, 0.9261, 0.6794], ["O", 0.9385, 0.2421, 0.7854], ["O", 0.4897, 0.8267, 0.0204], ["N", 0.7328, 0.111, 0.8242], ["N", 0.2538, 0.7031, 0.5316], ["N", 0.2765, 0.8727, 0.6771], ["Si", 0.1825, 0.5992, 0.4656], ["O", 0.6867, 0.5673, 0.7105], ["Si", 0.5664, 0.8956, 0.1132], ["Si", 0.3066, 0.2077, 0.7259], ["O", 0.8676, 0.8881, 0.1987], ["Si", 0.912, 0.5876, 0.9285], ["O", 0.8351, 0.7581, 0.5846], ["Si", 0.4786, 0.6997, 0.9769], ["Si", 0.2253, 0.2287, 0.3536], ["Si", 0.9002, 0.0694, 0.5472], ["Si", 0.8012, 0.2401, 0.8096], ["O", 0.9016, 0.3568, 0.5019], ["Si", 0.4938, 0.4718, 0.0574], ["O", 0.4152, 0.538, 0.3433], ["N", 0.0523, 0.8808, 0.8168], ["In", 0.4775, 0.5817, 0.5121], ["Si", 0.9723, 0.4499, 0.5714], ["Si", 0.1963, 0.8337, 0.558], ["O", 0.1651, 0.1135, 0.3036], ["O", 0.2468, 0.4799, 0.5113], ["Si", 0.8601, 0.5551, 0.17], ["Si", 0.3913, 0.4177, 0.8344], ["In", 0.3114, 0.6867, 0.7073], ["N", 0.4835, 0.3152, 0.3768], ["O", 0.0629, 0.8036, 0.5828], ["O", 0.7906, 0.0747, 0.6256], ["Si", 0.0465, 0.224, 0.7022], ["N", 0.9517, 0.7528, 0.3844], ["In", 0.4987, 0.6927, 0.2747], ["N", 0.8012, 0.4981, 0.8914], ["Si", 0.5506, 0.1714, 0.1417], ["O", 0.648, 0.2571, 0.1866], ["In", 0.4455, 0.9471, 0.639], ["N", 0.48, 0.6638, 0.6668], ["O", 0.6927, 0.8561, 0.073], ["N", 0.5219, 0.8648, 0.2455], ["Si", 0.8278, 0.2681, 0.4291], ["Si", 0.811, 0.9223, 0.0807], ["O", 0.067, 0.7771, 0.1924], ["In", 0.6724, 0.8094, 0.5465], ["In", 0.1699, 0.9944, 0.7555], ["N", 0.2626, 0.3525, 0.2825], ["O", 0.3333, 0.1605, 0.4075], ["O", 0.2905, 0.4899, 0.776], ["O", 0.3716, 0.093, 0.7053], ["Si", 0.4521, 0.1787, 0.3459], ["O", 0.6962, 0.268, 0.4667], ["O", 0.8267, 0.57, 0.4388], ["Si", 0.5543, 0.936, 0.3733], ["Si", 0.7134, 0.5797, 0.362], ["O", 0.3485, 0.6752, 0.9389], ["O", 0.2353, 0.8796, 0.2899], ["O", 0.6827, 0.9151, 0.4084], ["O", 0.433, 0.1871, 0.2067], ["Si", 0.9133, 0.8527, 0.8511], ["In", 0.119, 0.482, 0.7907], ["O", 0.3024, 0.2947, 0.6177], ["O", 0.8351, 0.2931, 0.2934], ["O", 0.2816, 0.7311, 0.1417], ["O", 0.2079, 0.5369, 0.069], ["O", 0.1429, 0.6562, 0.7571], ["Si", 0.7297, 0.3592, 0.2315], ["O", 0.143, 0.7284, 0.9643], ["O", 0.8905, 0.6255, 0.0583], ["In", 0.9504, 0.2113, 0.1257], ["O", 0.3966, 0.4453, 0.9681], ["Si", 0.715, 0.1342, 0.9664], ["N", 0.611, 0.6646, 0.4174], ["O", 0.5619, 0.6589, 0.8783], ["Si", 0.0789, 0.7418, 0.844], ["O", 0.0308, 0.9565, 0.315], ["O", 0.572, 0.4405, 0.5444], ["O", 0.794, 0.0615, 0.0585], ["Si", 0.1602, 0.9803, 0.3485], ["N", 0.7964, 0.4298, 0.1244], ["Si", 0.7813, 0.4768, 0.7487], ["O", 0.0084, 0.127, 0.6127], ["N", 0.6683, 0.4439, 0.3304], ["Si", 0.1934, 0.7548, 0.2457], ["N", 0.7741, 0.2693, 0.9529], ["Si", 0.603, 0.3664, 0.4384], ["O", 0.7603, 0.6255, 0.2384], ["O", 0.8987, 0.4979, 0.6775], ["N", 0.0403, 0.5517, 0.4911], ["O", 0.4616, 0.4143, 0.1733], ["N", 0.5702, 0.037, 0.1096], ["O", 0.5091, 0.4619, 0.7825], ["O", 0.1479, 0.2771, 0.4572], ["O", 0.3684, 0.2841, 0.8228], ["Si", 0.9511, 0.6057, 0.386], ["Si", 0.3996, 0.4057, 0.2958], ["Si", 0.2408, 0.661, 0.0294], ["Si", 0.9398, 0.8112, 0.5202], ["O", 0.4688, 0.8893, 0.4708], ["In", 0.1456, 0.4905, 0.2253], ["O", 0.8819, 0.1456, 0.4367], ["N", 0.9695, 0.5345, 0.2598], ["Si", 0.7457, 0.407, 0.9902], ["O", 0.5023, 0.6114, 0.0862], ["O", 0.8935, 0.8891, 0.9805], ["O", 0.1888, 0.9523, 0.4812], ["Si", 0.5594, 0.5881, 0.758], ["Si", 0.7274, 0.0006, 0.7256], ["O", 0.819, 0.9077, 0.7729], ["N", 0.1881, 0.6354, 0.3269], ["Si", 0.2013, 0.3576, 0.5544], ["N", 0.0805, 0.3676, 0.6458], ["O", 0.9256, 0.946, 0.5074]]}, "structure_after_r2scan": {"lattice_angstrom": [[11.878, -0.102, 0.048], [-0.102, 11.588, 0.128], [0.048, 0.128, 12.141]], "sites_fractional": [["O", 0.7491, 0.3464, 0.7352], ["O", 0.5374, 0.0751, 0.3586], ["N", 0.5757, 0.13, 0.0098], ["O", 0.0218, 0.4976, 0.9229], ["N", 0.9395, 0.7031, 0.8498], ["O", 0.6089, 0.4191, 0.008], ["N", 0.1668, 0.1767, 0.7598], ["Si", 0.9716, 0.8403, 0.2675], ["N", 0.6152, 0.927, 0.6746], ["O", 0.9369, 0.2414, 0.7827], ["O", 0.489, 0.8297, 0.0211], ["N", 0.7312, 0.1085, 0.8245], ["N", 0.2525, 0.7049, 0.5284], ["N", 0.2743, 0.875, 0.6687], ["Si", 0.1827, 0.6011, 0.461], ["O", 0.6875, 0.5739, 0.7142], ["Si", 0.564, 0.893, 0.1161], ["Si", 0.3067, 0.2105, 0.7268], ["O", 0.871, 0.8906, 0.192], ["Si", 0.9152, 0.584, 0.9303], ["O", 0.8325, 0.757, 0.5786], ["Si", 0.4791, 0.7021, 0.9748], ["Si", 0.2267, 0.232, 0.3585], ["Si", 0.9028, 0.0711, 0.5497], ["Si", 0.8003, 0.2418, 0.811], ["O", 0.8966, 0.3575, 0.5136], ["Si", 0.4944, 0.4691, 0.0564], ["O", 0.4168, 0.5407, 0.342], ["N", 0.0508, 0.8845, 0.8167], ["In", 0.4822, 0.5836, 0.5115], ["Si", 0.971, 0.4539, 0.5753], ["Si", 0.1934, 0.8345, 0.5554], ["O", 0.1585, 0.1211, 0.3062], ["O", 0.2481, 0.4821, 0.5082], ["Si", 0.8634, 0.5551, 0.1688], ["Si", 0.3914, 0.4184, 0.8385], ["In", 0.3111, 0.6858, 0.6991], ["N", 0.481, 0.3139, 0.3738], ["O", 0.0602, 0.8005, 0.5799], ["O", 0.7948, 0.0739, 0.6281], ["Si", 0.0458, 0.2245, 0.7035], ["N", 0.9528, 0.7545, 0.3826], ["In", 0.5055, 0.6875, 0.2743], ["N", 0.8003, 0.5002, 0.8933], ["Si", 0.5526, 0.1711, 0.1428], ["O", 0.6516, 0.2519, 0.1932], ["In", 0.4464, 0.949, 0.634], ["N", 0.4812, 0.6664, 0.6624], ["O", 0.689, 0.8446, 0.0831], ["N", 0.5192, 0.8626, 0.2469], ["Si", 0.8242, 0.2733, 0.4354], ["Si", 0.8073, 0.914, 0.0764], ["O", 0.0666, 0.7802, 0.1918], ["In", 0.6717, 0.8122, 0.5432], ["In", 0.1726, 0.9947, 0.7515], ["N", 0.2628, 0.3557, 0.2859], ["O", 0.3315, 0.1532, 0.4023], ["O", 0.2908, 0.4913, 0.7808], ["O", 0.3689, 0.0932, 0.7041], ["Si", 0.4502, 0.1761, 0.3402], ["O", 0.692, 0.2666, 0.4679], ["O", 0.828, 0.5659, 0.4346], ["Si", 0.5553, 0.9335, 0.3705], ["Si", 0.7165, 0.5808, 0.359], ["O", 0.3487, 0.6769, 0.9419], ["O", 0.233, 0.8874, 0.2851], ["O", 0.6844, 0.9174, 0.4032], ["O", 0.4337, 0.1864, 0.205], ["Si", 0.9119, 0.8501, 0.8497], ["In", 0.1185, 0.4804, 0.7916], ["O", 0.3041, 0.3007, 0.6205], ["O", 0.8358, 0.302, 0.3037], ["O", 0.277, 0.7393, 0.1364], ["O", 0.2079, 0.5375, 0.0726], ["O", 0.1452, 0.6591, 0.7583], ["Si", 0.7316, 0.3589, 0.2335], ["O", 0.1436, 0.7297, 0.961], ["O", 0.8982, 0.624, 0.057], ["In", 0.9596, 0.143, 0.2035], ["O", 0.3975, 0.4413, 0.9696], ["Si", 0.7138, 0.1325, 0.9647], ["N", 0.6162, 0.6655, 0.415], ["O", 0.5583, 0.6697, 0.8723], ["Si", 0.0803, 0.7431, 0.8436], ["O", 0.0282, 0.9618, 0.3087], ["O", 0.5685, 0.4366, 0.5405], ["O", 0.7873, 0.0523, 0.0511], ["Si", 0.1581, 0.9831, 0.347], ["N", 0.7943, 0.4308, 0.1247], ["Si", 0.7823, 0.4827, 0.7528], ["O", 0.0105, 0.1275, 0.6143], ["N", 0.6658, 0.4446, 0.3277], ["Si", 0.1936, 0.7594, 0.2414], ["N", 0.7727, 0.2694, 0.9487], ["Si", 0.5997, 0.3653, 0.4354], ["O", 0.7679, 0.6289, 0.2381], ["O", 0.9002, 0.5039, 0.6798], ["N", 0.0403, 0.5514, 0.4871], ["O", 0.4597, 0.4169, 0.1735], ["N", 0.5667, 0.036, 0.108], ["O", 0.5089, 0.4659, 0.7865], ["O", 0.1525, 0.274, 0.4637], ["O", 0.3687, 0.2824, 0.8233], ["Si", 0.9522, 0.6034, 0.3826], ["Si", 0.4002, 0.4078, 0.2946], ["Si", 0.2401, 0.6645, 0.029], ["Si", 0.9394, 0.8107, 0.5162], ["O", 0.4733, 0.8859, 0.4712], ["In", 0.1455, 0.492, 0.2266], ["O", 0.8832, 0.1501, 0.4406], ["N", 0.971, 0.5351, 0.2591], ["Si", 0.7457, 0.4051, 0.9929], ["O", 0.5071, 0.6111, 0.0797], ["O", 0.8853, 0.8775, 0.977], ["O", 0.1837, 0.9532, 0.4753], ["Si", 0.5592, 0.595, 0.7576], ["Si", 0.7272, 0.9993, 0.7268], ["O", 0.8162, 0.9023, 0.7728], ["N", 0.1907, 0.6392, 0.325], ["Si", 0.2018, 0.359, 0.5568], ["N", 0.0809, 0.3708, 0.6455], ["O", 0.929, 0.949, 0.5034]]}, "run_times": ["r²SCAN and HSE06 on the channel's crystal in our DFT code (4 atoms): 11 s on 16 vCPUs (Intel Xeon).", "melt, quench and vibrations of the glass with PET-MAD, 6 runs (122 atoms): 2,942 to 3,242 s each on 4 vCPUs (AMD EPYC).", "r²SCAN relaxation of the glass in our DFT code, 5 runs (122 atoms): 268 to 362 s each on 16 vCPUs (Intel Xeon).", "levels of the glass in our DFT code, once with HSE06 and twice with dielectric-dependent PBE0, 5 runs (122 atoms): 294 to 440 s each on 16 vCPUs (Intel Xeon).", "r²SCAN relaxation of the glass in our DFT code, with no result: 646 s on 16 vCPUs (Intel Xeon).", "melt and quench of the insulator on the channel with PET-MAD, 10 runs (308 atoms): 714 to 1,751 s each on 16 vCPUs (AMD EPYC, Intel Xeon).", "r²SCAN relaxation of the stack in our DFT code, 10 runs (398 atoms): 426 to 1,520 s each on 16 vCPUs (Intel Xeon)."]}